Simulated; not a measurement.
{"formula": "SrCoRhAs2", "space_group": "I-4m2", "property": "Bader charges", "method": {"name": "r²SCAN, with Bader's analysis of the density", "program": "our DFT code", "known_error": "In our tests on over 100 crystals, our DFT code's and VASP's mean charges of an element differed by 0.01 e in the median, and by about 0.3 e at most, in perchlorates, where our DFT code's match a calculation with all the electrons."}, "notes": ["A Bader charge is not an oxidation state: in a salt it's usually smaller, and in an alloy it also counts how the atoms share the space.", "Our own script averages the atoms' charges, and gives any maximum of the density on a bond between two like atoms of a non-metal or metalloid to those atoms.", "Electrons between the atoms, as in an electride, count as an atom's unless the density has a maximum there.", "The remaining notes are on the crystal's structure and ground state.", "r²SCAN puts the magnetic metals Cr, Fe and Co too low in energy beside many of their compounds, so one that has been made can seem unstable, most of all where that element is among its competing phases.", "r²SCAN can give a metal moments that are too large, or that the real one lacks, and can choose the wrong order."], "values": {"mean_charges_e": {"Sr": 1.44, "Co": 0.22, "Rh": -0.43, "As": -0.61}, "mean_basin_volumes_Å3": {"Sr": 18.9, "Co": 13.3, "Rh": 18.9, "As": 22.9}}, "structure": {"cell": {"a": 4.082, "c": 11.632}, "sites": [["Sr", "2a", 0, 0, 0], ["Co", "2c", 0, 0.5, 0.25], ["Rh", "2d", 0, 0.5, 0.75], ["As", "4e", 0, 0, 0.358]], "relaxed_in": "r²SCAN", "starting_structure": "a calculated one from the Alexandria database"}, "ground_state": {"method": "r²SCAN", "program": "our DFT code", "energy_above_hull_meV_per_atom": 7, "magnetic_order": "antiferromagnetic"}, "run_times": {"this_property": ["Our DFT code, r²SCAN single point with Bader charges (10 atoms, 432 k-points, spin-polarised): 93 s on 16 vCPUs (AMD EPYC)."]}}